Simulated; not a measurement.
{"formula": "LaZnAl3", "space_group": "I4mm", "property": "relaxed structure and formation energy", "method": {"name": "r²SCAN", "program": "dft", "known_error": "On alloys and other crystals with few anions or none in our tests, it missed measured formation enthalpies by 0.05 eV per atom and volumes by 1.5% on average. Its competing phases and elements may have used one too. Put on one zero, their energies agreed within 0.13 meV per atom in nine of ten, but about one magnetic run in fifty ended in another state."}, "notes": ["A learned potential took the relaxation's first steps, and DFT finished it. No distortion of lower symmetry was looked for, except any that an order of spins or orbitals brings, so the crystal may be unstable against one.", "The hull is built from a list of measured and predicted phases of these elements, in the same method. Most of those were relaxed by a learned potential and then loosely by DFT, which in a few left the potential's cell as it was.", "The states at the Fermi level are averaged over about 0.1 eV.", "A label such as Al1 counts that element's sites, in the structure's order.", "The formation energy is relative to double hcp La, hcp Zn and fcc Al.", "Our list of phases has no other structure of this formula, so none was compared."], "values": {"formation_energy_eV_per_atom": -0.473, "energy_above_hull_meV_per_atom": 0, "cohesive_energy_eV_per_atom": 3.71, "band_gap_eV": 0.0, "states_at_fermi_level_per_eV_per_atom": 0.27, "unenhanced_sommerfeld_coefficient_mJ_per_K2_per_mol_of_atoms": 0.64, "density_g_per_cm3": 4.66, "volume_Å3_per_atom": 20.33, "magnetic_order": "none", "dimensions_of_bonding": 3, "is_polar": true, "nearest_neighbours_Å": {"Zn–Al": 2.48, "La–Al": 3.28}, "neighbours": {"La": "12 Al (4 at 3.28, 4 at 3.45 and 4 at 3.51 Å) and 4 Zn at 3.30 Å", "Zn": "5 Al (1 at 2.48 and 4 at 2.58 Å) and 4 La at 3.30 Å", "Al1": "1 Zn at 2.48 Å, 4 Al at 2.67 Å and 4 La at 3.28 Å", "Al2": "2 Zn at 2.58 Å, 6 Al (2 at 2.67 and 4 at 3.05 Å) and 4 La (2 at 3.45 and 2 at 3.51 Å) [distorted cuboctahedron]"}, "lowest_mixture_of_other_formulas": [{"formula": "La2Zn3Al5", "space_group": "Ibam", "share_of_atoms": 0.5, "formation_energy_eV_per_atom": -0.487, "structure_is_from": "Alexandria"}, {"formula": "La2ZnAl7", "space_group": "P4mm", "share_of_atoms": 0.5, "formation_energy_eV_per_atom": -0.425, "structure_is_by_analogy": true}], "energy_above_that_mixture_meV_per_atom": -16}, "structure": {"cell": {"a": 4.31, "c": 10.945}, "sites": [["La", "2a", 0, 0, 0], ["Zn", "2a", 0, 0, 0.3834], ["Al", "2a", 0, 0, 0.6101], ["Al", "4b", 0, 0.5, 0.2535]], "relaxed_in": "r²SCAN", "before_relaxation": {"source": "a calculated one from the Alexandria database", "space_group": "I4mm", "cell": {"a": 4.332, "c": 10.971}, "sites": [["La", "2a", 0, 0, 0], ["Zn", "2a", 0, 0, 0.384], ["Al", "2a", 0, 0, 0.6116], ["Al", "4b", 0, 0.5, 0.2535]]}}, "notes_on_the_results": {"notes": ["The relaxed crystal is itself among the listed phases, one from Alexandria.", "No lower state came from starting with parallel or opposed spins.", "It has no gap, as the valence and conduction bands overlap, by at least 0.59 eV."]}, "run_times": {"relaxation_and_ground_state": ["The learned potential PET-MAD, first guess at the structure, which DFT may not use (5 atoms): 11 s on 4 vCPUs (Intel Xeon).", "r²SCAN single point, 10 runs: from 7 s (5 atoms, 392 k-points, light settings) to 21 s (5 atoms, 400 k-points, spin-polarised, light settings) on 4 vCPUs (AMD EPYC), summing to 2.0 min.", "r²SCAN single point (10 atoms, 256 k-points, spin-polarised, light settings): 10 s on 16 vCPUs (AMD EPYC).", "r²SCAN relaxation (5 atoms, 400 k-points, 6 steps): 19 s on 4 vCPUs (AMD EPYC).", "r²SCAN single point with band energies, 3 runs (5 atoms, 512 k-points): from 6 s (bands at 40 k-points) to 21 s (bands at 199 k-points) on 4 vCPUs (AMD EPYC), summing to 39 s.", "r²SCAN single point with band energies (5 atoms, 512 k-points, bands at 627 k-points): 12 s on 16 vCPUs (AMD EPYC).", "Together these used 19 vCPU-minutes."]}}